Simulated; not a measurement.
{"formula": "C6H11NO2", "space_group": "P2_1/c", "property": "electric field gradients and quadrupole couplings", "method": {"name": "r²SCAN+rVV10", "program": "dft", "known_error": "In our tests on 74 crystals, 83 quadrupole couplings of various elements lay typically 10% from the measured ones, and within 25% four times in five, though small ones can be far off."}, "notes": ["The gradients are for atoms at rest. Vzz is the tensor's principal value of largest size. A coupling is the size of eQVzz/h, for the isotope's tabulated quadrupole moment Q (Stone, IAEA, INDC(NDS)-0833, 2021). A site's number counts its element's sites in the structure's order.", "Our tests had no ²H, and no ¹⁴N in a molecule. Where water or a CH₃, NH₃ or NH₄ group turns, a measured coupling is an average, and can be far smaller.", "The remaining notes are on the crystal's structure and ground state.", "In a crystal of molecules, the gap in r²SCAN+rVV10 was typically 35 to 45% narrower than by G₀W₀ in our tests."], "caution": "Some of these results are doubtful; see the notes after them.", "structure": {"cell": {"a": 4.453, "b": 13.788, "c": 10.472, "beta": 106.94}, "sites": [["C", "4e", 0.0991, 0.2146, 0.1631], ["C", "4e", 0.0952, 0.7221, 0.4833], ["C", "4e", 0.1197, 0.1043, 0.1901], ["C", "4e", 0.1269, 0.077, 0.3311], ["C", "4e", 0.1849, 0.5305, 0.861], ["C", "4e", 0.2882, 0.6308, 0.5065], ["H", "4e", -0.0002, 0.5749, 0.7957], ["H", "4e", 0.0606, 0.2204, 0.9527], ["H", "4e", 0.0344, 0.7473, 0.2751], ["H", "4e", 0.0962, 0.5998, 0.1539], ["H", "4e", 0.1906, 0.5467, 0.9637], ["H", "4e", 0.2439, 0.7139, 1.0074], ["H", "4e", 0.2541, 0.5004, 0.4055], ["H", "4e", 0.3107, 0.1201, 0.4003], ["H", "4e", 0.3309, 0.0765, 0.1685], ["H", "4e", 0.4085, 0.5537, 0.8475], ["H", "4e", 0.4249, 0.197, 0.7644], ["O", "4e", 0.3985, 0.2426, 0.6901], ["O", "4e", 0.4718, 0.1152, 0.8985], ["N", "4e", 0.1606, 0.568, 0.4092]], "relaxed_in": "r²SCAN+rVV10", "starting_structure": "a measured one from the Crystallography Open Database"}, "values": {"sites": {"C1": {"Vzz_1e21_V_per_m2": 2.91, "asymmetry": 0.48}, "C2": {"Vzz_1e21_V_per_m2": 0.61, "asymmetry": 0.79}, "C3": {"Vzz_1e21_V_per_m2": 3.05, "asymmetry": 0.03}, "C4": {"Vzz_1e21_V_per_m2": -0.46, "asymmetry": 0.83}, "C5": {"Vzz_1e21_V_per_m2": 0.56, "asymmetry": 0.2}, "C6": {"Vzz_1e21_V_per_m2": 3.85, "asymmetry": 0.45}, "H1": {"Vzz_1e21_V_per_m2": 2.78, "asymmetry": 0.04, "isotope": "2H", "quadrupole_coupling_size_MHz": 0.192, "highest_NQR_line_MHz": 0.146}, "H2": {"Vzz_1e21_V_per_m2": 2.69, "asymmetry": 0.01, "isotope": "2H", "quadrupole_coupling_size_MHz": 0.186, "highest_NQR_line_MHz": 0.14}, "H3": {"Vzz_1e21_V_per_m2": 2.62, "asymmetry": 0.04, "isotope": "2H", "quadrupole_coupling_size_MHz": 0.181, "highest_NQR_line_MHz": 0.138}, "H4": {"Vzz_1e21_V_per_m2": 2.72, "asymmetry": 0.03, "isotope": "2H", "quadrupole_coupling_size_MHz": 0.188, "highest_NQR_line_MHz": 0.142}, "H5": {"Vzz_1e21_V_per_m2": 2.85, "asymmetry": 0.03, "isotope": "2H", "quadrupole_coupling_size_MHz": 0.197, "highest_NQR_line_MHz": 0.149}, "H6": {"Vzz_1e21_V_per_m2": 2.84, "asymmetry": 0.03, "isotope": "2H", "quadrupole_coupling_size_MHz": 0.196, "highest_NQR_line_MHz": 0.149}, "H7": {"Vzz_1e21_V_per_m2": 2.9, "asymmetry": 0.19, "isotope": "2H", "quadrupole_coupling_size_MHz": 0.201, "highest_NQR_line_MHz": 0.16}, "H8": {"Vzz_1e21_V_per_m2": 2.73, "asymmetry": 0.02, "isotope": "2H", "quadrupole_coupling_size_MHz": 0.189, "highest_NQR_line_MHz": 0.142}, "H9": {"Vzz_1e21_V_per_m2": 2.6, "asymmetry": 0.04, "isotope": "2H", "quadrupole_coupling_size_MHz": 0.179, "highest_NQR_line_MHz": 0.136}, "H10": {"Vzz_1e21_V_per_m2": 2.77, "asymmetry": 0.02, "isotope": "2H", "quadrupole_coupling_size_MHz": 0.192, "highest_NQR_line_MHz": 0.145}, "H11": {"Vzz_1e21_V_per_m2": 3.33, "asymmetry": 0.17, "isotope": "2H", "quadrupole_coupling_size_MHz": 0.23, "highest_NQR_line_MHz": 0.183}, "O1": {"Vzz_1e21_V_per_m2": 16.1, "asymmetry": 0.95, "isotope": "17O", "quadrupole_coupling_size_MHz": 9.98, "highest_NQR_line_MHz": 2.66}, "O2": {"Vzz_1e21_V_per_m2": -12.0, "asymmetry": 0.71, "isotope": "17O", "quadrupole_coupling_size_MHz": 7.45, "highest_NQR_line_MHz": 2.06}, "N": {"Vzz_1e21_V_per_m2": -6.56, "asymmetry": 0.26, "Vzz_axis": "at 89° to the line to its nearest atom, an H", "isotope": "14N", "quadrupole_coupling_size_MHz": 3.24, "highest_NQR_line_MHz": 2.64}}}, "ground_state": {"method": "r²SCAN+rVV10", "program": "dft", "energy_above_hull_meV_per_atom": 103, "magnetic_order": "none"}, "notes_on_the_results": {"notes": ["By Löwdin's projections, N's p orbital along the axis of Vzz holds 1.58 electrons, and the two across it 1.24 each on average. These counts move charge from anions to cations, so they compare only between sites with like neighbours, and to about 0.03 electron. In our tests such counts followed large changes of a gradient, but not always those of about 10%.", "Where the asymmetry is near 1, Vzz's sign and axis say little.", "The remaining notes are on the crystal's structure and ground state.", "Its volume ends 8% smaller than in the measured structure from which it began. The calculation leaves out thermal and zero-point expansion.", "Another structure of this formula, a measured one (COD 4505016) in space group P-1, made of separate C₆H₁₁O₂N molecules whose atoms are bonded differently, lies 16 meV per atom below the crystal."]}, "run_times": {"this_property": ["r²SCAN+rVV10 single point with electric field gradients (80 atoms, 72 k-points): 14 s on 16 vCPUs (AMD EPYC).", "r²SCAN+rVV10 single point (80 atoms, 72 k-points): 26 s on 16 vCPUs (AMD EPYC).", "Together these used 11 vCPU-minutes."]}}